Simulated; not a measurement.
{"formula": "Ca2Bi2O2Se3", "space_group": "C2/m", "property": "electric field gradients and quadrupole couplings", "method": {"name": "r²SCAN", "program": "dft", "known_error": "In our tests on 74 crystals, 83 quadrupole couplings of various elements lay typically 10% from the measured ones, and within 25% four times in five, though small ones can be far off."}, "notes": ["The gradients are for atoms at rest. Vzz is the tensor's principal value of largest size. A coupling is the size of eQVzz/h, for the isotope's tabulated quadrupole moment Q (Stone, IAEA, INDC(NDS)-0833, 2021, and for Bi arXiv:2503.19488). A site's number counts its element's sites in the structure's order. The gradients are calculated with harder PAW data than usual, which can change the gradients at elements other than Bi by about a tenth.", "Spin–orbit coupling is left out, which can move the gradients at and beside Bi. In our tests it moved some heavy elements' by next to nothing, and Bi's in Bi₂Se₃ by over half.", "The remaining notes are on the crystal's structure and ground state.", "Without spin–orbit coupling, the gap in r²SCAN of a compound of Pb, Bi or Po can be far wider than the real one, as it is in PbTe and Bi₂Te₃.", "With spin–orbit coupling a gap in r²SCAN is usually too narrow, so it needn't be nearer the real one than the gap without."], "structure": {"cell": {"a": 13.262, "b": 4.004, "c": 9.269, "beta": 122.46}, "sites": [["Ca", "4i", 0.1184, 0, 0.4036], ["Bi", "4i", 0.3062, 0, 0.8638], ["O", "4i", 0.3125, 0, 0.641], ["Se", "2a", 0, 0, 0], ["Se", "4i", 0.3776, 0, 0.2923]], "relaxed_in": "r²SCAN", "starting_structure": "a calculated one, made by putting other elements into a structure from the Materials Project or the Crystallography Open Database and relaxing it with the learned potential PET-OMat"}, "values": {"sites": {"Ca": {"Vzz_1e21_V_per_m2": 3.29, "asymmetry": 0.67, "isotope": "43Ca", "quadrupole_coupling_size_MHz": 3.24, "highest_NQR_line_MHz": 0.662}, "Bi": {"Vzz_1e21_V_per_m2": -21.9, "asymmetry": 0.29, "Vzz_axis": "towards a neighbouring O", "isotope": "209Bi", "quadrupole_coupling_size_MHz": 223, "highest_NQR_line_MHz": 37.0}, "O": {"Vzz_1e21_V_per_m2": 7.92, "asymmetry": 0.06, "isotope": "17O", "quadrupole_coupling_size_MHz": 4.91, "highest_NQR_line_MHz": 1.47}, "Se1": {"Vzz_1e21_V_per_m2": -19.2, "asymmetry": 0.54}, "Se2": {"Vzz_1e21_V_per_m2": -15.7, "asymmetry": 0.19}}}, "ground_state": {"method": "r²SCAN", "program": "dft", "energy_above_hull_meV_per_atom": 17, "magnetic_order": "none"}, "notes_on_the_results": {"notes": ["By Löwdin's projections, Bi's p orbital along the axis of Vzz holds 0.68 electrons, and the two across it 0.74 each on average. These counts move charge from anions to cations, so they compare only between sites with like neighbours, and to about 0.03 electron. In our tests an imbalance of under 0.2 electron followed the gradient poorly."]}, "run_times": {"this_property": ["r²SCAN single point with electric field gradients (9 atoms, 200 k-points, 800 eV cutoff): 67 s on 4 vCPUs (AMD EPYC).", "r²SCAN single point (9 atoms, 200 k-points): 22 s on 4 vCPUs (AMD EPYC).", "Together these used 5.9 vCPU-minutes."]}}